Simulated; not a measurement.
{"formula": "CaBiRhO6", "space_group": "P-31c", "property": "magnetic ground state among collinear orders", "method": {"name": "r²SCAN", "program": "dft", "known_error": "On oxides and halides that come out as metals without a U in our tests, it told rightly whether a magnet has a net moment or is an antiferromagnet in 25 of 44, and gave moments to 32 of 38 that have no magnetic order. Its competing phases and elements may have used one too. Put on one zero, their energies agreed within 0.13 meV per atom in nine of ten, but about one magnetic run in fifty ended in another state."}, "notes": ["The moments are spins alone, and a site's is that within a sphere whose radius is about 0.4 of its atom's shortest bond. That holds only a third to three quarters of a 4d or 5d ion's spin.", "The values with spin–orbit coupling rest on a further run, with no atom moved and the spins started along c. All the others leave it out.", "Without a U, r²SCAN can turn an insulating oxide or halide with moments into a metal.", "The magnetic orders were compared without spin–orbit coupling, which is strong on Rh, and can change which is lowest.", "r²SCAN can give a metal moments that are too large, or that the real one lacks, and can choose the wrong order."], "caution": "Some of these results are doubtful; see the notes after them.", "structure": {"cell": {"a": 5.371, "c": 9.822}, "sites": [["Ca", "2b", 0, 0, 0], ["Bi", "2c", "1/3", "2/3", 0.25], ["Rh", "2d", "2/3", "1/3", 0.25], ["O", "12i", 0.0262, 0.3743, 0.6391]], "relaxed_in": "r²SCAN", "starting_structure": "a calculated one from the Alexandria database"}, "values": {"magnetic_order": "antiferromagnetic", "kind_of_order_is_decided_in_this_method": false, "net_moment_μB_per_formula_unit": 0.0, "site_moments_μB": {"Rh": [0.87, -0.87], "O": [0.13, -0.13]}, "with_spin_orbit": {"sizes_of_spin_moments_μB": {"Rh": 0.86}}, "without_it_on_the_same_k_points": {"sizes_of_spin_moments_μB": {"Rh": 0.87}}, "list_of_orders": [{"order": "the ground state's order (spins opposed in none of the Rh–Rh pairs at 5.37 Å and all at 5.81 Å)", "energy_meV_per_magnetic_atom": -1.1}, {"order": "spins opposed in none of the Rh–Rh pairs at 5.37 Å and half at 5.81 Å", "energy_meV_per_magnetic_atom": -0.5}, {"order": "parallel spins", "energy_meV_per_magnetic_atom": 0}, {"order": "spins opposed in 2/3 of the Rh–Rh pairs at 5.37 Å and 1/3 at 5.81 Å", "energy_meV_per_magnetic_atom": 82}]}, "ground_state": {"method": "r²SCAN", "program": "dft", "energy_above_hull_meV_per_atom": 73}, "notes_on_the_results": {"notes": ["By their coarse meshes of k-points, the list's energies can be several meV off.", "The magnetic order is undecided, since the lowest states are too close to rank with confidence. One of them has a net moment of 2.0 μB per formula unit, and the values are for another. Spins are parallel out to 5.37 Å, and opposed in all of the Rh–Rh pairs at 5.81 Å and in all at 7.91 Å. The spins form alternating (001) layers, 4.9 Å apart.", "This is the lowest state found from nine collinear starts. The list's distances and energies, per Rh, are from rougher runs with fewer k-points, on the structure relaxed from parallel spins. With the full k-points, and relaxed only where that promised a gain, this state lies 0.9 meV per Rh below parallel spins. Relaxing this order promised next to no gain, so its structure is the one to which the parallel start relaxed. The list leaves out further states, from +82 up.", "The Rh ions lie on a symmetry axis and, by a rough count from the net moment, may have their d level partly filled. Uniform strains that split it led to no clearly lower state, but no run started from a Jahn–Teller distortion that alternates from ion to ion. So r²SCAN could have missed a gap that needs such a distortion, or an order of the orbitals or charges."]}}